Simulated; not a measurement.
{"material": "amorphous Ta₀.₆Zn₀.₄O₁.₆₃N₀.₁₈ on Ge", "family": "amorphous insulators on silicon, germanium and other cubic channels", "design": {"channel": "Ge", "host": "Ta", "guest": "Zn", "share": 0.4, "nitrogen": 0.1}, "what": "one cell of amorphous Ta₀.₆Zn₀.₄O₁.₆₃N₀.₁₈", "formula": "Ta23Zn15N7O62", "method": "Quenched from the melt with the learned potential PET-MAD, which also gave the vibrations, and relaxed with its cell in r²SCAN (our DFT code). The gap with vibrations is from one snapshot, so its difference from the gap at rest is noisy. A gap is at Γ. It passes over one filled level for every 20 anions, and up to as many empty ones that are spread over fewer than ten atoms. The optical permittivity is from r²SCAN in VASP.", "check_against_measurements": {"summary": "This method failed its check, against internal photoemission from one group on 12 channels and photoemission from seven groups on silicon. Between channels, a change in the insulator's conduction edge over the channel's valence edge was 0.68 eV off (root mean square), where 0.5 was allowed and predicting no change gives 0.70. A change of insulator was 0.69 eV off for electrons, against 0.64, and 0.87 for holes, against 0.92. Without silica, both were about twice as far off as predicting no change. Against internal photoemission, the conduction edges of insulators other than silica lay 0.5 eV too low on silicon, on average, and 0.5 eV too high on germanium. Barriers for holes were 0.7 eV too high on average, and Al₂O₃'s and HfO₂'s on silicon 0.9 to 2.3 eV too high. Nine of the alloy channels weren't compared, SiGe among them. The channel's gap, which the barrier for electrons subtracts, is unchecked, as are the density, the permittivity and the bonds.", "properties": {}}, "caveats": ["By our own rule, a cell is partly crystallised if its cations' strongest Bragg peak is over half a perfect crystal's. Glassy ones have 0.15 to 0.4 of it, and some lie between.", "The hybrid's gaps of these glasses can miss those of real films by about 2 eV either way. Silica's is 9.9 eV against a measured 8.9 (Afanas'ev and Stesmans, 2000)."], "quench_ps": 14.7, "partly_crystallised": false, "density_g_cm3": 7.219, "optical_permittivity_zz": 4.245, "gap_ev": {"r2scan": 3.445, "hse06": 4.393, "dielectric_dependent_pbe0": 5.03, "dielectric_dependent_pbe0_with_vibrations": 4.923}, "cations": {"Ta": {"anions_around": 5.478, "median_bond_angstrom": 1.968}, "Zn": {"anions_around": 4.2, "median_bond_angstrom": 2.016}}, "largest_force_left_ev_angstrom": 0.022, "structure_from_learned_potential": {"lattice_angstrom": [[11.296, 0.0, 0.0], [0.0, 11.296, 0.0], [0.0, 0.0, 11.296]], "sites_fractional": [["Zn", 0.8153, 0.2319, 0.8097], ["Zn", 0.8336, 0.4276, 0.9814], ["Ta", 0.9544, 0.2239, 0.1855], ["O", 0.6213, 0.954, 0.9512], ["O", 0.7357, 0.1629, 0.9569], ["Zn", 0.9451, 0.7491, 0.5161], ["O", 0.5124, 0.4499, 0.9769], ["Ta", 0.5919, 0.8504, 0.3857], ["N", 0.3393, 0.0073, 0.1276], ["O", 0.4952, 0.2107, 0.8857], ["O", 0.658, 0.8371, 0.5383], ["Zn", 0.8981, 0.9163, 0.2672], ["O", 0.5848, 0.7134, 0.9748], ["Zn", 0.265, 0.9693, 0.753], ["N", 0.4978, 0.4569, 0.2385], ["O", 0.0757, 0.9825, 0.2988], ["O", 0.4621, 0.2152, 0.1281], ["O", 0.0654, 0.2681, 0.3078], ["O", 0.8636, 0.4139, 0.5498], ["Ta", 0.4763, 0.0595, 0.2285], ["O", 0.024, 0.0861, 0.5472], ["Ta", 0.8954, 0.4708, 0.3953], ["O", 0.4139, 0.6666, 0.1867], ["N", 0.842, 0.9219, 0.6857], ["O", 0.2579, 0.9895, 0.4633], ["Zn", 0.5294, 0.5747, 0.0892], ["Ta", 0.9605, 0.9092, 0.8147], ["Ta", 0.7195, 0.7638, 0.682], ["O", 0.9584, 0.759, 0.2121], ["Ta", 0.6613, 0.3854, 0.2689], ["Ta", 0.2516, 0.6957, 0.6179], ["O", 0.227, 0.2047, 0.9045], ["O", 0.2266, 0.5749, 0.2653], ["O", 0.5132, 0.1527, 0.5905], ["O", 0.6295, 0.3668, 0.6104], ["O", 0.2945, 0.6554, 0.4615], ["Ta", 0.3888, 0.3187, 0.2427], ["O", 0.4989, 0.8782, 0.2171], ["O", 0.0217, 0.7552, 0.8343], ["Zn", 0.1828, 0.0446, 0.1823], ["Ta", 0.102, 0.9582, 0.461], ["O", 0.3733, 0.1709, 0.3312], ["O", 0.1026, 0.6401, 0.0271], ["O", 0.8459, 0.6781, 0.6281], ["Ta", 0.8584, 0.039, 0.5644], ["Ta", 0.0866, 0.6579, 0.1858], ["O", 0.9441, 0.4947, 0.7653], ["Ta", 0.1344, 0.1763, 0.7673], ["O", 0.0883, 0.16, 0.1069], ["N", 0.0959, 0.999, 0.7744], ["Ta", 0.3541, 0.8225, 0.1378], ["O", 0.1557, 0.5994, 0.7221], ["O", 0.1093, 0.7997, 0.5333], ["O", 0.2037, 0.7946, 0.1984], ["O", 0.9815, 0.2168, 0.807], ["Zn", 0.7762, 0.4703, 0.7029], ["Ta", 0.6476, 0.2189, 0.5265], ["O", 0.9019, 0.6358, 0.4009], ["O", 0.7328, 0.8341, 0.3048], ["O", 0.3974, 0.9846, 0.8612], ["N", 0.7267, 0.3791, 0.85], ["O", 0.7124, 0.6007, 0.133], ["O", 0.153, 0.3214, 0.675], ["Zn", 0.2512, 0.4346, 0.7673], ["O", 0.9471, 0.3296, 0.0599], ["Zn", 0.019, 0.4082, 0.6313], ["Ta", 0.7527, 0.7076, 0.0034], ["N", 0.0136, 0.5056, 0.2409], ["O", 0.6307, 0.0608, 0.1636], ["O", 0.6882, 0.3387, 0.1076], ["O", 0.7824, 0.8462, 0.0814], ["O", 0.8422, 0.3311, 0.2919], ["Ta", 0.7498, 0.0251, 0.0431], ["O", 0.312, 0.4092, 0.3769], ["Ta", 0.1423, 0.4219, 0.3155], ["Ta", 0.3937, 0.5815, 0.3428], ["O", 0.9146, 0.9128, 0.4485], ["Ta", 0.5047, 0.8579, 0.889], ["N", 0.6022, 0.2676, 0.3687], ["Ta", 0.0404, 0.586, 0.8664], ["O", 0.5556, 0.8129, 0.744], ["O", 0.7745, 0.7678, 0.8447], ["O", 0.6429, 0.5978, 0.6881], ["O", 0.2873, 0.1266, 0.673], ["Zn", 0.1421, 0.3155, 0.0155], ["O", 0.5094, 0.7098, 0.3831], ["O", 0.3074, 0.8332, 0.6723], ["Zn", 0.4229, 0.2151, 0.7327], ["O", 0.7849, 0.1774, 0.645], ["O", 0.0697, 0.4576, 0.4635], ["O", 0.5097, 0.0015, 0.3927], ["O", 0.2452, 0.3495, 0.1633], ["Zn", 0.7939, 0.6764, 0.268], ["O", 0.4848, 0.5104, 0.4787], ["O", 0.4077, 0.3881, 0.7162], ["Ta", 0.6051, 0.319, 0.9551], ["O", 0.8923, 0.9861, 0.9438], ["O", 0.7267, 0.5123, 0.3592], ["Ta", 0.511, 0.4992, 0.6366], ["O", 0.7383, 0.0802, 0.4556], ["O", 0.8643, 0.0768, 0.1779], ["O", 0.3673, 0.7884, 0.9789], ["Zn", 0.3712, 0.1172, 0.9755], ["O", 0.8846, 0.5929, 0.9654], ["O", 0.145, 0.4526, 0.9041], ["Zn", 0.3758, 0.0973, 0.5045], ["O", 0.3894, 0.6129, 0.674]]}, "structure_after_r2scan": {"lattice_angstrom": [[11.179, -0.013, 0.024], [-0.013, 11.271, 0.153], [0.024, 0.153, 11.38]], "sites_fractional": [["Zn", 0.81, 0.2329, 0.7975], ["Zn", 0.8445, 0.4271, 0.9496], ["Ta", 0.9518, 0.2315, 0.1794], ["O", 0.6164, 0.9575, 0.9534], ["O", 0.736, 0.1678, 0.9537], ["Zn", 0.9385, 0.7445, 0.5287], ["O", 0.5094, 0.4524, 0.9739], ["Ta", 0.5927, 0.8515, 0.3861], ["N", 0.3396, 0.0113, 0.1253], ["O", 0.4962, 0.2041, 0.8952], ["O", 0.6619, 0.8384, 0.5384], ["Zn", 0.8987, 0.9171, 0.2652], ["O", 0.5836, 0.7141, 0.9768], ["Zn", 0.2622, 0.9609, 0.7415], ["N", 0.4994, 0.4628, 0.2377], ["O", 0.0769, 0.9826, 0.2941], ["O", 0.4632, 0.2194, 0.1343], ["O", 0.0653, 0.2652, 0.3025], ["O", 0.871, 0.4181, 0.5614], ["Ta", 0.4769, 0.0627, 0.2314], ["O", 0.024, 0.0855, 0.535], ["Ta", 0.8965, 0.4695, 0.4017], ["O", 0.4143, 0.672, 0.1895], ["N", 0.8435, 0.9167, 0.68], ["O", 0.2579, 0.9828, 0.4693], ["Zn", 0.5248, 0.5752, 0.0881], ["Ta", 0.9586, 0.9111, 0.815], ["Ta", 0.7181, 0.7695, 0.6866], ["O", 0.9575, 0.7574, 0.2162], ["Ta", 0.6634, 0.387, 0.2635], ["Ta", 0.2428, 0.689, 0.6152], ["O", 0.2275, 0.2049, 0.9049], ["O", 0.2271, 0.5728, 0.2669], ["O", 0.5131, 0.1458, 0.5884], ["O", 0.6304, 0.3638, 0.5923], ["O", 0.2924, 0.6565, 0.4601], ["Ta", 0.3947, 0.3202, 0.2486], ["O", 0.4926, 0.8823, 0.2247], ["O", 0.0257, 0.7617, 0.848], ["Zn", 0.1824, 0.0539, 0.1779], ["Ta", 0.1004, 0.9546, 0.4552], ["O", 0.3667, 0.167, 0.3331], ["O", 0.1006, 0.6316, 0.0329], ["O", 0.8403, 0.665, 0.6451], ["Ta", 0.859, 0.0386, 0.5575], ["Ta", 0.0862, 0.6559, 0.1893], ["O", 0.9476, 0.4787, 0.7917], ["Ta", 0.1389, 0.1801, 0.7669], ["O", 0.0877, 0.1699, 0.1008], ["N", 0.0947, 0.0013, 0.7707], ["Ta", 0.3521, 0.8257, 0.1388], ["O", 0.1247, 0.6098, 0.7114], ["O", 0.1056, 0.7957, 0.532], ["O", 0.201, 0.795, 0.1992], ["O", 0.9806, 0.2208, 0.792], ["Zn", 0.7819, 0.4869, 0.7007], ["Ta", 0.644, 0.2146, 0.5166], ["O", 0.898, 0.6341, 0.4122], ["O", 0.7329, 0.8359, 0.3038], ["O", 0.3968, 0.9863, 0.8496], ["N", 0.7199, 0.381, 0.8371], ["O", 0.7125, 0.6072, 0.1402], ["O", 0.1678, 0.3303, 0.6831], ["Zn", 0.2765, 0.4357, 0.7716], ["O", 0.945, 0.3419, 0.0578], ["Zn", 0.0242, 0.4088, 0.6453], ["Ta", 0.7542, 0.7105, 0.008], ["N", 0.0108, 0.5059, 0.2519], ["O", 0.6307, 0.0608, 0.1625], ["O", 0.6858, 0.3418, 0.1039], ["O", 0.7858, 0.8513, 0.0804], ["O", 0.8413, 0.329, 0.297], ["Ta", 0.7499, 0.0285, 0.0413], ["O", 0.3138, 0.4064, 0.3804], ["Ta", 0.1448, 0.4162, 0.319], ["Ta", 0.3944, 0.5829, 0.345], ["O", 0.9128, 0.9085, 0.4482], ["Ta", 0.5035, 0.8598, 0.8887], ["N", 0.5908, 0.2665, 0.3589], ["Ta", 0.0459, 0.5891, 0.8703], ["O", 0.5554, 0.8125, 0.7449], ["O", 0.772, 0.7776, 0.848], ["O", 0.6298, 0.6003, 0.6875], ["O", 0.2861, 0.1265, 0.6694], ["Zn", 0.1588, 0.3241, 0.0159], ["O", 0.5113, 0.7096, 0.3855], ["O", 0.3092, 0.8177, 0.6768], ["Zn", 0.4325, 0.1955, 0.7379], ["O", 0.7794, 0.1705, 0.6383], ["O", 0.0723, 0.4423, 0.4664], ["O", 0.5152, 0.0046, 0.3941], ["O", 0.2496, 0.3537, 0.167], ["Zn", 0.7948, 0.6762, 0.274], ["O", 0.481, 0.5112, 0.4804], ["O", 0.4314, 0.3694, 0.7271], ["Ta", 0.6033, 0.3223, 0.9525], ["O", 0.8902, 0.9942, 0.9367], ["O", 0.727, 0.5069, 0.3617], ["Ta", 0.5148, 0.4883, 0.6355], ["O", 0.7431, 0.0845, 0.4451], ["O", 0.8653, 0.0806, 0.1721], ["O", 0.3653, 0.7949, 0.9806], ["Zn", 0.3697, 0.1091, 0.9757], ["O", 0.8824, 0.599, 0.9645], ["O", 0.1667, 0.4644, 0.9018], ["Zn", 0.3679, 0.1036, 0.5031], ["O", 0.3611, 0.5767, 0.6759]]}, "run_times": ["r²SCAN and HSE06 on the channel's crystal in our DFT code (8 atoms): 44 s on 16 vCPUs (Intel Xeon).", "melt, quench and vibrations of the glass with PET-MAD, 6 runs (107 atoms): 2,557 to 2,796 s each on 4 vCPUs (AMD EPYC).", "r²SCAN relaxation of the glass in our DFT code, 6 runs (107 atoms): 301 to 805 s each on 16 vCPUs (AMD EPYC, Intel Xeon).", "levels of the glass in our DFT code, once with HSE06 and twice with dielectric-dependent PBE0, 6 runs (107 atoms): 282 to 691 s each on 16 vCPUs (AMD EPYC, Intel Xeon).", "melt and quench of the insulator on the channel with PET-MAD, 10 runs (235 atoms): 1,018 to 1,513 s each on 16 vCPUs (AMD EPYC).", "r²SCAN relaxation of the stack in our DFT code, 10 runs (235 atoms): 242 to 558 s each on 16 vCPUs (AMD EPYC, Intel Xeon)."]}